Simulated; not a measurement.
{"formula": "CaGa2Sb2", "space_group": "R-3m", "property": "Bader charges", "method": {"name": "r²SCAN+rVV10, with Bader's analysis of the density", "program": "our DFT code", "known_error": "In our tests on over 100 crystals, our DFT code's and VASP's mean charges of an element differed by 0.01 e in the median, and by about 0.3 e at most, in perchlorates, where our DFT code's match a calculation with all the electrons."}, "notes": ["A Bader charge is not an oxidation state: in a salt it's usually smaller, and in an alloy it also counts how the atoms share the space.", "Our own script averages the atoms' charges, and gives any maximum of the density on a bond between two like atoms of a non-metal or metalloid to those atoms.", "Electrons between the atoms, as in an electride, count as an atom's unless the density has a maximum there.", "The values leave out spin–orbit coupling."], "values": {"mean_charges_e": {"Ca": 1.41, "Ga": 0.31, "Sb": -1.02}, "mean_basin_volumes_Å3": {"Ca": 15.3, "Ga": 21.0, "Sb": 40.1}}, "structure": {"cell": {"a": 4.283, "c": 25.966}, "sites": [["Ca", "3a", 0, 0, 0], ["Ga", "6c", 0, 0, 0.4533], ["Sb", "6c", 0, 0, 0.2545]], "relaxed_in": "r²SCAN+rVV10", "starting_structure": "a calculated one, made by putting other elements into a structure from the Materials Project or the Crystallography Open Database and relaxing it with the learned potential PET-OMat"}, "ground_state": {"method": "r²SCAN+rVV10", "program": "our DFT code", "energy_above_hull_meV_per_atom": 14, "magnetic_order": "none"}, "run_times": {"this_property": ["Our DFT code, r²SCAN+rVV10 single point with Bader charges (5 atoms, 722 k-points): 15 s on 4 vCPUs (AMD EPYC)."]}}